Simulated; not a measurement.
{"formula": "BaNi3As3", "space_group": "Pm-3n", "property": "plasma frequency and Fermi velocity", "method": {"name": "r²SCAN", "program": "The DFT code and BoltzTraP2 26.3.1", "known_error": "In our tests on 28 metals, its plasma frequencies missed the measured ones by 13% in the median and were mostly too high, most of all in the magnets Fe and FeSn, at 1.7 and 2.6 times the measured."}, "notes": ["BoltzTraP2 interpolated the bands from 489 irreducible k-points. The sums over the Fermi surface are at 300 K, without spin–orbit coupling. The plasma frequency is Drude's, unscreened. All electrons are taken to have one mean free path λ, which isn't calculated. Correlations that make electrons heavier are left out."], "structure": {"cell": {"a": 6.499}, "sites": [["Ba", "2a", 0, 0, 0], ["Ni", "6c", 0.25, 0, 0.5], ["As", "6d", 0.25, 0.5, 0]], "relaxed_in": "r²SCAN", "starting_structure": "a calculated one from the Alexandria database"}, "values": {"plasma_frequency_eV": 3.77, "rms_fermi_velocity_1e5_m_per_s": 3.83, "resistivity_times_mean_free_path_1e-16_ohm_m2": 14.8}, "ground_state": {"method": "r²SCAN", "program": "dft", "energy_above_hull_meV_per_atom": 65, "magnetic_order": "none"}, "notes_on_the_results": {"notes": ["On their own k-mesh, these sums have 0.72 states per eV and atom at the Fermi level."]}, "run_times": {"this_property": ["r²SCAN single point with band energies, 2 runs (14 atoms, 256 k-points): 22 s (bands at 19 k-points) and 29 s (bands at 40 k-points) on 4 vCPUs (AMD EPYC).", "r²SCAN single point with band energies, 7 runs (14 atoms, 256 k-points): from 21 s (bands at 204 k-points) to 81 s (bands at 320 k-points) on 16 vCPUs, summing to 5.2 min.", "BoltzTraP2, band interpolation and Boltzmann transport, 5 runs (14 atoms, 16 bands): from 4 s (19 irreducible k-points) to 11 s (489 irreducible k-points) on 4 vCPUs, summing to 32 s.", "Together these used 88 vCPU-minutes."]}}